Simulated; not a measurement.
{"formula": "Ag2HgGeS4", "space_group": "I-42m", "property": "piezoelectric response", "method": {"name": "r²SCAN, from the Berry phases and stresses of strained cells, the Born charges and the vibrations at Γ, at 0 K", "program": "dft", "known_error": "In our tests of r²SCAN on three crystals like wurtzite, d₃₃ was 2 to 20% from the measured one, and a soft crystal's coefficients, or those whose electrons' and atoms' parts largely cancel, can be much further off."}, "notes": ["The coefficients are the independent ones of one domain, in Voigt's notation, with x along a and y in the plane of a and b. e is for a held strain, and d for a free crystal.", "The values leave out spin–orbit coupling.", "The remaining notes are on the crystal's structure and ground state.", "r²SCAN puts Cu's and Ag's filled d levels too high, so such a compound's gap is typically 0.6 to 1.1 eV too narrow, and can close."], "values": {"largest_longitudinal_e_C_per_m2": 0.37, "largest_longitudinal_d_pC_per_N": 9.0, "largest_shear_d_pC_per_N": 20.2, "size_of_hydrostatic_d_pC_per_N": 0.0, "largest_longitudinal_g_mV_m_per_N": 70.2, "largest_thickness_coupling_k2_percent": 1.2, "largest_shear_thickness_coupling_k2_percent": 5.5, "largest_clamped_film_e31f_C_per_m2": 0.46, "largest_harvesting_figure_GPa": 1.7, "e_C_per_m2": {"e14": -0.4, "e36": -0.17}, "d_pC_per_N": {"d14": -20.2, "d36": -6.5}, "elastic_constants_GPa": {"C11": 73.2, "C12": 54.9, "C13": 53.9, "C33": 77.0, "C44": 19.8, "C66": 25.8}}, "structure": {"cell": {"a": 5.627, "c": 11.701}, "sites": [["Ag", "4d", 0, 0.5, 0.25], ["Hg", "2a", 0, 0, 0], ["Ge", "2b", 0, 0, 0.5], ["S", "8i", 0.2232, 0.2232, 0.3837]], "relaxed_in": "r²SCAN", "starting_structure": "a calculated one from the Alexandria database"}, "ground_state": {"method": "r²SCAN", "program": "dft", "energy_above_hull_meV_per_atom": 11, "magnetic_order": "none"}, "notes_on_the_results": {"notes": ["The longitudinal e is largest in size along (x, y, z) = (0.58, 0.58, 0.58), at −0.37 C/m². Of that, +0.77 comes from the electrons with the atoms held, and −1.14 from the atoms' shifts.", "A plate's most nearly longitudinal thickness vibration has a coupling k² of up to 1.2%, with the plate's normal along (x, y, z) = (0.56, 0.56, 0.61). Along it, the static permittivity with the cell held is 13.9, and the stiffness against stretching is 90 GPa. A shear thickness vibration's k² is up to 5.5%, with the normal along the lattice's [110]. Its motion is along (x, y, z) = (0.00, 0.00, 1.00), with an e of 0.40 C/m² in size and a stiffness at zero field of 19.8 GPa. The static permittivity along that normal is 15.8.", "In a film that its substrate holds in the plane, the transverse coefficient e₃₁,f, which is the charge on its faces for a stretch in the plane, is up to 0.46 C/m² in size, with the film's normal along (x, y, z) = (0.57, 0.57, 0.59). With that normal, e₃₁,f is +0.46 C/m² for a stretch along (x, y, z) = (−0.42, −0.42, 0.80), against +0.31 for one across that. Of the +0.46, −0.85 comes from the electrons with the atoms held, and +1.31 from the atoms' shifts. The harvesting figure e₃₁,f²/ε is up to 1.7 GPa, with the normal along (x, y, z) = (0.56, 0.56, 0.61), where the film's relative permittivity is 14.0.", "In size, the largest longitudinal d is 9.0 pC/N, along (x, y, z) = (0.58, 0.58, 0.58). The largest voltage coefficient g of a plate with electrodes on its faces, which is d over the free crystal's permittivity, both along its normal, is 70.2 mV m/N, along (x, y, z) = (0.55, 0.55, 0.63). The largest shear coefficient of any cut is 20.2 pC/N in size, with the field along a, and the shear in the plane normal to the field. The crystal isn't polar, so an equal pressure on all sides gives no polarisation.", "The remaining notes are on the crystal's structure and ground state.", "The crystal lies 11 meV per atom above another structure of this formula, one from the Materials Project in space group Pc."]}, "run_times": {"this_property": ["r²SCAN DFPT Γ-point phonons, permittivity and Born charges with their ground state (8 atoms, 200 k-points, further k-points of its own for the field's response): 83 s on 16 vCPUs (AMD EPYC).", "r²SCAN DFPT Γ-point phonons with their ground state (8 atoms, 864 k-points): 96 s on 16 vCPUs (AMD EPYC).", "r²SCAN single point with Berry-phase polarisation, 3 runs (8 atoms, 8×8×8 k-mesh): 51 to 81 s each on 4 vCPUs (AMD EPYC), summing to 3.4 min.", "r²SCAN single point with Berry-phase polarisation, 2 runs (8 atoms, 8×8×8 k-mesh): 30 to 38 s each on 16 vCPUs (AMD EPYC).", "Together these used 80 vCPU-minutes."]}}